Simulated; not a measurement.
{"formula": "ZnGaPS", "space_group": "R3m", "property": "Seebeck coefficient against doping and temperature", "of": {"carriers": "electrons"}, "method": {"name": "Boltzmann equation at a constant relaxation time, on HSE06's bands with spin–orbit coupling, as our own script fitted them to its levels and r²SCAN's", "program": "The DFT code and BoltzTraP2 26.3.1"}, "notes": ["BoltzTraP2 interpolated the bands from 369 k-points that symmetry leaves distinct, and misses further points near the edges by about 1 meV.", "Each mass is that of one parabolic band with as many electrons and the same conductivity or Seebeck coefficient.", "The values without an axis are for grains of all orientations side by side.", "While one sign of carrier conducts, the coefficient depends on how the relaxation time changes with energy, and not on its length. The second set of values has scattering in proportion to the density of states, which in doped crystals missed measurements by more, nearly always falling short, and sometimes had the wrong sign.", "Doping only moves the Fermi level in the static crystal's bands, which is crude at 10²¹ per cm³. Phonon drag and polarons are left out, and whether the crystal can be so doped or so heated isn't calculated.", "The remaining notes are on the crystal's structure and ground state.", "The gap in r²SCAN is typically 20 to 30% too narrow, by our tests."], "caution": "Some of these results are doubtful; see the notes after them.", "structure": {"cell": {"a": 3.834, "c": 18.836}, "sites": [["Zn", "3a", 0, 0, 0], ["Ga", "3a", 0, 0, 0.4972], ["P", "3a", 0, 0, 0.1242], ["S", "3a", 0, 0, 0.6218]], "relaxed_in": "r²SCAN", "starting_structure": "a calculated one from the Materials Project"}, "values": {"net_doping_per_cm3": [1e+18, 1e+19, 1e+20, 1e+21], "seebeck_coefficient_microvolt_per_K": {"300 K": [-466, -273, -114, -43], "600 K": [-573, -377, -195, -83], "900 K": [-644, -446, -258, -121]}, "seebeck_coefficient_with_scattering_by_density_of_states_microvolt_per_K": {"300 K": [-405, -214, -69, -12], "600 K": [-503, -307, -131, -29], "900 K": [-562, -365, -179, -51]}, "seebeck_coefficient_by_axis_microvolt_per_K": {"a": {"300 K": [-468, -275, -116, -47], "600 K": [-578, -382, -201, -91], "900 K": [-653, -456, -268, -131]}, "c": {"300 K": [-464, -270, -110, -35], "600 K": [-566, -369, -186, -70], "900 K": [-630, -433, -243, -103]}}, "conductivity_over_relaxation_time_1e18_per_ohm_m_s": {"300 K": [0.077, 0.77, 7.3, 63], "600 K": [0.073, 0.72, 7.0, 63], "900 K": [0.069, 0.69, 6.8, 62]}, "conductivity_over_relaxation_time_by_axis_1e18_per_ohm_m_s": {"a": {"300 K": [0.064, 0.64, 6.2, 59], "600 K": [0.062, 0.62, 6.1, 60], "900 K": [0.061, 0.61, 6.0, 61]}, "c": {"300 K": [0.1, 1.0, 9.6, 70], "600 K": [0.094, 0.94, 8.9, 69], "900 K": [0.085, 0.85, 8.2, 66]}}, "fermi_level_above_the_conduction_band_bottom_eV": {"300 K": [-0.07, -0.01, 0.09, 0.34], "600 K": [-0.21, -0.09, 0.06, 0.32], "900 K": [-0.37, -0.19, 0.01, 0.3]}, "conductivity_mass_in_electron_masses": {"300 K": [0.36, 0.37, 0.39, 0.45], "600 K": [0.39, 0.39, 0.4, 0.45], "900 K": [0.41, 0.41, 0.42, 0.45]}, "seebeck_mass_in_electron_masses": {"300 K": [0.81, 0.82, 0.91, 1.4], "600 K": [0.93, 0.93, 0.99, 1.5], "900 K": [1.1, 1.1, 1.1, 1.5]}, "highest_power_factor_over_relaxation_time_1e10_W_per_m_K2_s": {"300 K": 11, "600 K": 43, "900 K": 92}, "doping_at_that_power_factor_per_cm3": {"300 K": 1e+21, "600 K": 1e+21, "900 K": 1e+21}, "seebeck_coefficient_at_that_power_factor_microvolt_per_K": {"300 K": -43, "600 K": -83, "900 K": -121}, "with_a_coefficient_of_at_least_100_microvolt_per_K": {"highest_power_factor_over_relaxation_time_1e10_W_per_m_K2_s": {"300 K": 9.5, "600 K": 37}, "doping_at_that_power_factor_per_cm3": {"300 K": 1e+20, "600 K": 6e+20}, "seebeck_coefficient_at_that_power_factor_microvolt_per_K": {"300 K": -104, "600 K": -100}}, "gap_of_these_bands_eV": 2.75}, "ground_state": {"method": "r²SCAN", "program": "dft", "energy_above_hull_meV_per_atom": 25, "magnetic_order": "none"}, "notes_on_the_results": {"notes": ["The bands are r²SCAN's, corrected by a fit to HSE06's own levels at 58 k-points. Near the edges the fit misses a point that is left out of it by about 3 meV, on average.", "The bands have a gap of 2.75 eV, against a gap of 2.25 eV in r²SCAN with spin–orbit coupling.", "Within 0.3 eV of their bottom, the conduction bands have minima at the zone-boundary point k = (0, 0.5, 1) (3 valleys), at Γ (one valley, 0.07 eV higher) and at the zone-boundary point k = (0, 0.5, 1) (3 valleys, 0.29 eV higher). Here k is in the reciprocal axes of the conventional cell. Valleys with a barrier of under 15 meV between them count as one.", "The highest power factor is sought among the dopings of 10¹⁷ to 10²¹ per cm³ that give the coefficient the carriers' own sign, and leave the Fermi level within 0.5 eV of the gap. At 300, 600 and 900 K it is still rising at one of those limits. At 300 and 600 K its coefficient is under 100 μV/K in size, so the carriers' own conduction of heat would leave a poor thermoelectric."], "on_the_method": {"known_error": "In our only tests with gaps over 1 eV in r²SCAN, on three oxides and TiCoSb, whose gaps reach 2.2 eV, it fell short of all 14 measured coefficients, typically by a third."}}, "run_times": {"this_property": ["r²SCAN+SOC single point with band energies, 5 runs (4 atoms, 108 k-points): from 6 s (bands at 3 k-points) to 17 s (bands at 58 k-points) on 4 vCPUs (AMD EPYC), summing to 43 s.", "r²SCAN+SOC single point with band energies, 2 runs (4 atoms, 108 k-points): 11 s (bands at 164 k-points) and 15 s (bands at 189 k-points) on 16 vCPUs (AMD EPYC).", "Gaussian-process model of a hybrid's correction to the bands, 3 runs: 1 to 2 s each on 4 vCPUs (AMD EPYC), summing to 4 s.", "HSE06+SOC single point with band energies, 2 runs (4 atoms, 64 k-points, light settings): 44 s (bands at 20 k-points) and 46 s (bands at 28 k-points) on 16 vCPUs (AMD EPYC).", "BoltzTraP2, band interpolation and Boltzmann transport (4 atoms, 10 bands, 369 irreducible k-points): 22 s on 4 vCPUs (AMD EPYC).", "BoltzTraP2, band interpolation and search for valleys (4 atoms, 10 bands, 369 irreducible k-points): 24 s on 4 vCPUs (AMD EPYC).", "Together these used 37 vCPU-minutes."]}}